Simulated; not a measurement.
{"material": "La2Rh2In", "space_group": "P4/mbm (127)", "method": "Plane-wave PAW DFT in our DFT code, on a perfect, fully ordered crystal, which may really be disordered, or stable only at another pressure or temperature. The main method, r²SCAN, relaxed it at 0 K within its space group, and searched its primitive cell for a lower electronic or magnetic state. Its Fermi surface is in r²SCAN, PBEsol, LAK (the meta-GGA of Lebeda, Aschebrock and Kümmel), HSE06 and r²SCAN with spin–orbit coupling, all from that structure and any moments, with no further search. Spin–orbit coupling is left out unless it's named. The interpolated bands were cut into sheets at a row of energies, for a thermal mean at 295 K, and Chambers's formula was summed over the electrons' semiclassical orbits on them, without magnetic breakdown. Except in any section on phonons, the scattering isn't calculated. Every state is assumed to have either the same mean free path λ or the same relaxation time, whose size then cancels from the weak-field Hall coefficient. In r²SCAN with spin–orbit coupling the sheets are the program's coarser ones, since the run with the usual ones failed. The Hall tensors for assumed scattering in r²SCAN with spin–orbit coupling, at 295 K, and any bands' parts of them, come instead from further runs, in which our own code summed the weak-field limit of Chambers's formula over the sheets' triangles, with no orbits. Those sheets were cut at the usual accuracy.", "definitions": "The Hall tensor R is that of E = (R B) × J, and is negative for electrons. Its mean is a third of its trace. The Hall density is 1/|eR|, from that mean, and counts the carriers only for a single round pocket. ρλ is the resistivity times an equal path, and its mean is that of the mean conductivity. The Hall mobility is the size of the mean R over the mean resistivity, so in an anisotropic metal it mixes directions. It's left out where the anisotropy is extreme, or puts it above the mobility for every choice of axes. The ballistic conductance is per area of the named plane. x lies along a, y in the plane of a and b, and z at right angles to both.", "tests": "Our tests, as shares of a Hall tensor's largest component (or of 0.5e-10 m³/C, if that is more), for assumed scattering: in the main method, finer meshes and sheets moved about 4,000 metals' tensors at 0 K by a median 0.3%, about one in 100 by over 10%, and the worst by 56%. Our own sum over the triangles stands in for the orbits where the usual sheets failed, where ρλ differs over tenfold between directions, or where the tensors at 0 and 295 K lie very far apart. In PBEsol, VASP with BoltzTraP2 repeated 131 cells of up to 8 atoms within a median 2.5% for equal paths and 5% for equal times, though a tenth were over about 20% off, and the worst 73%. The finer settings moved the mean transverse magnetoresistance at 100 T nm by a median 0.3% of itself and up to 20%, where it's over 0.001%. HSE06's k-mesh is twice as coarse as the others', and neither it nor the phonons' meshes were tested.", "lab_check": "Our Hall coefficients missed their lab check, which was fixed beforehand for equal paths. In 15 nonmagnetic compounds at room temperature, two of them silicides and none an aluminide, the main method's differed from the measured ones by a median 59%, with one sign wrong, and 5 of 14 elements' signs were wrong too. For equal times the compounds' differed by 57%, with no sign wrong. With the phonons' own scattering they differed by 39%, with no sign wrong, in the 14 that gave a value. Most of the measurements are of films or were read off figures, and three doubtful ones were left out. Other studies of three of our worst misses, which we looked for only afterwards, differ from those used by up to tenfold and lie nearer to ours, so these figures may overstate our errors up to twofold.", "series": ["Crystals in P4/mbm with 2 In, 4 La and 4 X in the primitive cell: Hall coefficients"], "doubts": ["Some of these results are doubtful; see the notes after them."], "with_the_phonons'_scattering": "Its phonons weren't calculated, so its stability is unchecked too.", "Hall_coefficient_at_295_K_for_assumed_scattering_1e-10_m3_C": {"r²SCAN": {"equal_mean_free_paths": {"field along a": -2.34, "field along c": -7.24, "mean": -3.98}, "equal_relaxation_times": {"field along a": -6.74, "field along c": -18.7, "mean": -10.7}}, "PBEsol": {"equal_mean_free_paths": {"field along a": -2.37, "field along c": -7.28, "mean": -4.0}, "equal_relaxation_times": {"field along a": -7.26, "field along c": -17.2, "mean": -10.6}}, "LAK": {"equal_mean_free_paths": {"field along a": -1.91, "field along c": -3.21, "mean": -2.34}, "equal_relaxation_times": {"field along a": -5.27, "field along c": -12.8, "mean": -7.79}}, "HSE06": {"equal_mean_free_paths": {"field along a": -2.0, "field along c": -4.55, "mean": -2.85}, "equal_relaxation_times": {"field along a": -3.14, "field along c": -10.5, "mean": -5.58}}, "r²SCAN with spin–orbit coupling": {"equal_mean_free_paths": {"field along a": -2.63, "field along c": -8.01, "mean": -4.42}, "equal_relaxation_times": {"field along a": -6.46, "field along c": -18.7, "mean": -10.5}}}, "its_mean_for_equal_paths": {"sign": "All 5 methods with a value have it negative, though they share that assumption.", "range_across_methods_1e-10_m3_C": 2.08, "as_percent_of_their_mean_size": 59.0}, "from_that_mean": {"r²SCAN": {"sign": "as of electrons", "Hall_density_1e22_per_cm3": 1.57, "Hall_density_per_atom": 0.368, "Hall_mobility_for_each_nm_of_path_cm2_V_s": 1.66}, "PBEsol": {"sign": "as of electrons", "Hall_density_1e22_per_cm3": 1.56, "Hall_density_per_atom": 0.365, "Hall_mobility_for_each_nm_of_path_cm2_V_s": 1.7}, "LAK": {"sign": "as of electrons", "Hall_density_1e22_per_cm3": 2.66, "Hall_density_per_atom": 0.623, "Hall_mobility_for_each_nm_of_path_cm2_V_s": 1.01}, "HSE06": {"sign": "as of electrons", "Hall_density_1e22_per_cm3": 2.19, "Hall_density_per_atom": 0.512, "Hall_mobility_for_each_nm_of_path_cm2_V_s": 1.25}, "r²SCAN with spin–orbit coupling": {"sign": "as of electrons", "Hall_density_1e22_per_cm3": 1.41, "Hall_density_per_atom": 0.33, "Hall_mobility_for_each_nm_of_path_cm2_V_s": 1.75}}, "by_band_in_r²SCAN_for_equal_paths": {"about": "The bands near the Fermi level, upwards in energy, but for those with next to no part. Two that a screw axis sticks together on a face of the zone count as one.", "bands": [{"percent_of_the_conductivity": 15.1, "part_of_the_mean_Hall_coefficient_1e-10_m3_C": 4.05}, {"percent_of_the_conductivity": 70.2, "part_of_the_mean_Hall_coefficient_1e-10_m3_C": -1.91}, {"percent_of_the_conductivity": 14.8, "part_of_the_mean_Hall_coefficient_1e-10_m3_C": -6.12}]}, "magnetoresistance": {"about": "The rise of the resistivity in a field, in % and to no finer than 0.001, for equal paths. It depends only on the field times the path. A mean is over fields and currents along x, y and z. These values have no lab check.", "transverse_mean": {"r²SCAN": {"100 T nm": 3.0, "1000 T nm": 78.0}, "PBEsol": {"100 T nm": 2.9, "1000 T nm": 78.0}, "LAK": {"100 T nm": 2.9, "1000 T nm": 76.0}, "HSE06": {"100 T nm": 2.9, "1000 T nm": 74.0}, "r²SCAN with spin–orbit coupling": {"100 T nm": 3.2, "1000 T nm": 86.0}}, "longitudinal_mean": {"r²SCAN": {"100 T nm": 1.1, "1000 T nm": 17.0}, "PBEsol": {"100 T nm": 1.0, "1000 T nm": 16.0}, "LAK": {"100 T nm": 1.1, "1000 T nm": 19.0}, "HSE06": {"100 T nm": 1.1, "1000 T nm": 20.0}, "r²SCAN with spin–orbit coupling": {"100 T nm": 0.72, "1000 T nm": 14.0}}, "in_r²SCAN_at_100_T_nm": {"field along x": {"current along x": 1.4, "current along y": 3.7, "current along z": 1.8}, "field along y": {"current along x": 3.7, "current along y": 1.4, "current along z": 1.8}, "field along z": {"current along x": 3.5, "current along y": 3.5, "current along z": 0.4}}}, "Fermi_surface": {"r²SCAN": {"rho_lambda_1e-16_ohm_m2": {"along a": 31.1, "along c": 16.5, "mean": 24.0}, "mean_speed_1e5_m_s": 3.84, "ballistic_conductance_1e15_S_m2": {"(001)": 0.382, "(100)": 0.26, "(110)": 0.259, "(101)": 0.371, "(111)": 0.358}}, "PBEsol": {"rho_lambda_1e-16_ohm_m2": {"along a": 30.7, "along c": 16.2, "mean": 23.6}, "mean_speed_1e5_m_s": 3.6, "ballistic_conductance_1e15_S_m2": {"(001)": 0.388, "(100)": 0.262, "(110)": 0.265, "(101)": 0.378, "(111)": 0.365}}, "LAK": {"rho_lambda_1e-16_ohm_m2": {"along a": 31.2, "along c": 15.4, "mean": 23.3}, "mean_speed_1e5_m_s": 3.81, "ballistic_conductance_1e15_S_m2": {"(001)": 0.406, "(100)": 0.264, "(110)": 0.258, "(101)": 0.39, "(111)": 0.374}}, "HSE06": {"rho_lambda_1e-16_ohm_m2": {"along a": 30.8, "along c": 15.0, "mean": 22.9}, "mean_speed_1e5_m_s": 4.6, "ballistic_conductance_1e15_S_m2": {"(001)": 0.416, "(100)": 0.267, "(110)": 0.261, "(101)": 0.397, "(111)": 0.382}}, "r²SCAN with spin–orbit coupling": {"rho_lambda_1e-16_ohm_m2": {"along a": 34.4, "along c": 16.6, "mean": 25.3}, "mean_speed_1e5_m_s": 3.67, "ballistic_conductance_1e15_S_m2": {"(001)": 0.374, "(100)": 0.238, "(110)": 0.238, "(101)": 0.36, "(111)": 0.345}}}, "at_0_K": {"Hall_coefficient_1e-10_m3_C": {"r²SCAN": {"equal_mean_free_paths": {"field along a": -1.26, "field along c": -5.56, "mean": -2.69}, "equal_relaxation_times": {"field along a": -7.36, "field along c": -17.1, "mean": -10.6}}}, "largest_change_of_a_component_with_finer_meshes_and_sheets_in_r²SCAN": {"equal_mean_free_paths": {"1e-10_m3_C": 0.031, "percent_of_the_largest_component": 0.6}, "equal_relaxation_times": {"1e-10_m3_C": 0.047, "percent_of_the_largest_component": 0.3}}}, "copper_calculated_likewise": {"Hall_coefficient_at_295_K_1e-10_m3_C": {"with_the_phonons'_scattering": {"r²SCAN": -0.399, "PBEsol": -0.389, "RPBE": -0.477}, "equal_mean_free_paths": {"r²SCAN": -0.357, "PBEsol": -0.358, "LAK": -0.35, "HSE06": -0.375}, "equal_relaxation_times": {"r²SCAN": -0.452, "PBEsol": -0.453, "LAK": -0.444, "HSE06": -0.472}}, "transverse_magnetoresistance_at_100_T_nm_percent": {"r²SCAN": 0.027, "PBEsol": 0.027, "LAK": 0.027, "HSE06": 0.028}}, "structure_in_r²SCAN": {"conventional_cell": {"lengths_A": [7.6769, 7.6769, 3.9711], "angles_deg": [90.0, 90.0, 90.0]}, "primitive_vectors_A": [[7.6769, 0.0, 0.0], [0.0, 7.6769, 0.0], [0.0, 0.0, 3.9711]], "fractional_sites": [["La", 0.1705, 0.6705, 0.0], ["La", 0.8295, 0.3295, 0.0], ["La", 0.3295, 0.1705, 0.0], ["La", 0.6705, 0.8295, 0.0], ["Rh", 0.3639, 0.8639, 0.5], ["Rh", 0.6361, 0.1361, 0.5], ["Rh", 0.1361, 0.3639, 0.5], ["Rh", 0.8639, 0.6361, 0.5], ["In", 0.0, 0.0, 0.5], ["In", 0.5, 0.5, 0.5]]}, "notes_on_the_results": {"doubts": ["In HSE06 the program warned of a possible lower state, with a gap or unpaired spins, though true metals can get that warning too. None was searched for."]}, "run_times": ["r²SCAN relaxation of the crystal, with a search for lower electronic states, in our DFT code (10 atoms): 175 s on 32 vCPUs (AMD EPYC 9755).", "r²SCAN Fermi sheets at 295 K, with their orbits in a magnetic field, in our DFT code (10 atoms): 854 s on 16 vCPUs (Intel Xeon).", "r²SCAN Fermi sheets at 0 K, with their orbits in a magnetic field, in our DFT code, 2 runs (10 atoms): 83 to 89 s each on 16 vCPUs (AMD EPYC 9755, Intel Xeon).", "PBEsol Fermi sheets at 295 K, with their orbits in a magnetic field, in our DFT code (10 atoms): 246 s on 16 vCPUs (AMD EPYC 9755).", "LAK Fermi sheets at 295 K, with their orbits in a magnetic field, in our DFT code (10 atoms): 189 s on 16 vCPUs (Intel Xeon).", "HSE06 Fermi sheets at 295 K, with their orbits in a magnetic field, in our DFT code (10 atoms): 281 s on 16 vCPUs (Intel Xeon).", "r²SCAN with spin–orbit coupling Fermi sheets at 295 K, with their orbits in a magnetic field, in our DFT code, in which at least one calculation stopped for want of memory: 912 s on 16 vCPUs (Intel Xeon).", "r²SCAN with spin–orbit coupling Fermi sheets at 295 K, with their orbits in a magnetic field, in our DFT code (10 atoms): 107 s on 16 vCPUs (AMD EPYC).", "r²SCAN with spin–orbit coupling Fermi sheets at 295 K, for the sum over their triangles, in our DFT code, 2 runs (10 atoms): 109 to 499 s each on 16 vCPUs (AMD EPYC)."]}